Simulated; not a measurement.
{"formula": "NdRhH6", "space_group": "R-3m", "property": "Bader charges", "method": {"name": "r²SCAN, with Bader's analysis of the density", "program": "our DFT code", "known_error": "In our tests on ten compounds of lanthanides with 4f in the core, our DFT code's charge on the lanthanide was 0.03 to 0.08 e higher than VASP's, and no other element's differed by more."}, "notes": ["A Bader charge is not an oxidation state: in a salt it's usually smaller, and in an alloy it also counts how the atoms share the space.", "Our own script averages the atoms' charges, and gives any maximum of the density on a bond between two like atoms of a non-metal or metalloid to those atoms.", "The remaining notes are on the crystal's structure and ground state.", "Nd is calculated as trivalent, with its 4f electrons held in the core, so their moment and levels are left out. Its PAW file is pslibrary's, regenerated with an added f projector that was set by agreement with VASP.", "The gap in r²SCAN is typically 20 to 30% too narrow, by our tests."], "values": {"mean_charges_e": {"Nd": 2.05, "Rh": 0.03, "H": -0.35}, "mean_basin_volumes_Å3": {"Nd": 18.1, "Rh": 16.6, "H": 6.0}}, "structure": {"cell": {"a": 4.566, "c": 11.765}, "sites": [["Nd", "3a", 0, 0, 0], ["Rh", "3b", 0, 0, 0.5], ["H", "18h", 0.161, 0.839, 0.2435]], "relaxed_in": "r²SCAN", "starting_structure": "a calculated one from the Alexandria database"}, "ground_state": {"method": "r²SCAN", "program": "our DFT code", "energy_above_hull_meV_per_atom": 0, "magnetic_order_without_4f_moments": "none"}, "run_times": {"this_property": ["Our DFT code, r²SCAN single point with Bader charges (8 atoms, 8×8×8 k-mesh): 9 s on 4 vCPUs (Intel Xeon)."]}}